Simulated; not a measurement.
{"formula": "LiY3Si2O8F2", "space_group": "C2/c", "property": "Seebeck coefficient against doping and temperature", "of": {"carriers": "electrons"}, "method": {"name": "Boltzmann equation at a constant relaxation time, on r²SCAN's bands with spin–orbit coupling", "program": "The DFT code and BoltzTraP2 26.3.1", "known_error": "In our only tests with gaps over 1 eV in r²SCAN, on three oxides and TiCoSb, whose gaps reach 2.2 eV, it fell short of all 14 measured coefficients, typically by a third. Our checks add no k-points between the lines that a note describes, so a value can occasionally be off by several times what they show, above all where many bands cross near an edge, as in a supercell."}, "notes": ["Each mass is that of one parabolic band with as many electrons and the same conductivity or Seebeck coefficient.", "The values without an axis are for grains of all orientations side by side. In so low a symmetry the axes are the conductivity's principal ones, which are found anew at each doping and temperature.", "While one sign of carrier conducts, the coefficient depends on how the relaxation time changes with energy, and not on its length. The second set of values has scattering in proportion to the density of states, which in doped crystals missed measurements by more, nearly always falling short, and sometimes had the wrong sign.", "The highest power factor is sought among the dopings of 10¹⁷ to 10²¹ per cm³ that give the coefficient the carriers' own sign, and leave the Fermi level within 0.5 eV of the gap.", "Doping only moves the Fermi level in the static crystal's bands, which is crude at 10²¹ per cm³. Phonon drag and polarons are left out, and whether the crystal can be so doped or so heated isn't calculated.", "The remaining notes are on the crystal's structure and ground state.", "The gap in r²SCAN is typically 20 to 30% too narrow, by our tests."], "structure": {"cell": {"a": 17.666, "b": 4.882, "c": 11.624, "beta": 131.18}, "sites": [["Li", "4c", 0.25, 0.25, 0], ["Y", "4e", 0, 0.7147, 0.25], ["Y", "8f", 0.1237, 0.2978, 0.5917], ["Si", "8f", 0.1405, 0.2736, 0.2948], ["O", "8f", 0.036, 0.4142, 0.1401], ["O", "8f", 0.1324, 0.0579, 0.7876], ["O", "8f", 0.1495, 0.4219, 0.4298], ["O", "8f", 0.2243, 0.3954, 0.2908], ["F", "8f", 0.0748, 0.1086, 0.9792]], "relaxed_in": "r²SCAN", "starting_structure": "a measured one from the Crystallography Open Database"}, "values": {"net_doping_per_cm3": [1e+18, 1e+19, 1e+20, 1e+21], "seebeck_coefficient_microvolt_per_K": {"300 K": [-481, -286, -117, -45], "600 K": [-598, -401, -216, -88], "900 K": [-676, -479, -286, -122]}, "seebeck_coefficient_with_scattering_by_density_of_states_microvolt_per_K": {"300 K": [-422, -228, -57, 64], "600 K": [-520, -323, -133, 24], "900 K": [-591, -393, -198, -22]}, "seebeck_coefficient_by_axis_microvolt_per_K": {"best conducting": {"300 K": [-491, -297, -134, -80], "600 K": [-634, -437, -254, -126], "900 K": [-715, -517, -324, -153]}, "second": {"300 K": [-477, -282, -111, 9], "600 K": [-575, -378, -188, -24], "900 K": [-638, -439, -244, -63]}, "third": {"300 K": [-474, -278, -103, 5], "600 K": [-569, -371, -181, -33], "900 K": [-637, -439, -245, -76]}}, "conductivity_over_relaxation_time_1e18_per_ohm_m_s": {"300 K": [0.026, 0.26, 2.2, 8.0], "600 K": [0.015, 0.15, 1.3, 6.7], "900 K": [0.0089, 0.089, 0.83, 5.4]}, "conductivity_over_relaxation_time_by_axis_1e18_per_ohm_m_s": {"best conducting": {"300 K": [0.028, 0.27, 2.5, 14], "600 K": [0.019, 0.19, 1.8, 12], "900 K": [0.014, 0.14, 1.3, 10]}, "second": {"300 K": [0.026, 0.25, 2.1, 5.6], "600 K": [0.014, 0.14, 1.2, 4.2], "900 K": [0.007, 0.069, 0.63, 3.1]}, "third": {"300 K": [0.025, 0.24, 1.9, 4.0], "600 K": [0.013, 0.12, 1.0, 3.5], "900 K": [0.0063, 0.062, 0.56, 2.7]}}, "fermi_level_above_the_conduction_band_bottom_eV": {"300 K": [-0.08, -0.02, 0.07, 0.2], "600 K": [-0.24, -0.12, 0.01, 0.17], "900 K": [-0.44, -0.26, -0.08, 0.13]}, "conductivity_mass_in_electron_masses": {"300 K": [1.1, 1.1, 1.3, 3.5], "600 K": [1.8, 1.9, 2.1, 4.2], "900 K": [3.2, 3.2, 3.4, 5.3]}, "seebeck_mass_in_electron_masses": {"300 K": [0.91, 0.91, 0.94, 1.5], "600 K": [1.1, 1.1, 1.2, 1.6], "900 K": [1.4, 1.4, 1.4, 1.5]}, "highest_power_factor_over_relaxation_time_1e10_W_per_m_K2_s": {"300 K": 3.1, "600 K": 6.8, "900 K": 9.1}, "doping_at_that_power_factor_per_cm3": {"300 K": 6e+19, "600 K": 2e+20, "900 K": 4e+20}, "seebeck_coefficient_at_that_power_factor_microvolt_per_K": {"300 K": -151, "600 K": -162, "900 K": -176}, "gap_of_these_bands_eV": 6.02}, "ground_state": {"method": "r²SCAN", "program": "dft", "energy_above_hull_meV_per_atom": 0, "magnetic_order": "none"}, "notes_on_the_results": {"notes": ["The bands have a gap of 6.02 eV, against a gap of 6.02 eV without spin–orbit coupling.", "Within 0.3 eV of their bottom, the conduction bands have minima at Γ (one valley) and at the zone-boundary point k = (1, 0, −0.5) (one valley, 0.23 eV higher). Here k is in the reciprocal axes of the conventional cell. Valleys with a barrier of under 15 meV between them count as one. Where two bands cross, the interpolation can make the crossing look like a valley.", "The sums count the calculated bands' states within 1.2 eV of the band edges, with BoltzTraP2's limit on the Fermi function's argument (fd._FD_XMAX) set to 60. For the second set, our script finds the mean squared velocity at each energy in bins of 0.005 meV, on up to eight randomly shifted k-meshes.", "BoltzTraP2 interpolated the bands from 217 k-points that symmetry leaves distinct, and misses further points near the edges by about 2 meV. The crystal's lattice planes lie up to 8.8 Å apart, so each k-point near a band edge was put on a line of 12 across the zone, at right angles to those planes. As a check, the sums were repeated with lines of half as many, and with a Fourier series that is smoother from one line to the next, each time with other random shifts. That changes the given tables of Seebeck coefficients and conductivities by 1% or less, with a coefficient's size taken as at least 86 μV/K and at most 500."]}, "run_times": {"this_property": ["r²SCAN+SOC single point with band energies, 2 runs (32 atoms, 24 k-points): 55 s (bands at 53 k-points) and 64 s (bands at 36 k-points) on 16 vCPUs (Intel Xeon).", "r²SCAN+SOC single point with band energies (32 atoms, 24 k-points, bands at 174 k-points): 4.1 min on 16 vCPUs (Intel Xeon).", "BoltzTraP2, band interpolation and Boltzmann transport, 3 runs (32 atoms, 23 bands): from 31 s to 43 s (both of those: 217 irreducible k-points) on 4 vCPUs (AMD EPYC), summing to 1.9 min.", "BoltzTraP2, band interpolation and search for valleys (32 atoms, 23 bands, 49 irreducible k-points): 3 s on 4 vCPUs (AMD EPYC).", "Together these used 1.7 vCPU-hours."]}}